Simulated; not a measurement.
{"formula": "Ba3Sr3Ca8", "space_group": "C2/m", "property": "magnetic moments under pressure", "method": {"name": "r²SCAN, from cells of slightly less and more volume with the shape and atoms relaxed, at 0 K", "program": "dft", "known_error": "In our tests of r²SCAN on three strongly magnetic metals, the net moment's fall with pressure was within 12% of the measured one in two of them, but three times too small in YFe₂, and in 29 crystals whose d ln m/d ln V was 1 or more, another meta-GGA found no magnetic order in half, and typically differed by a factor of two in the rest."}, "caution": "The crystal's structure or ground state is in some doubt; see the notes after the results.", "structure": {"cell": {"a": 24.952, "b": 4.438, "c": 14.805, "beta": 120.06}, "sites": [["Ba", "2a", 0, 0, 0], ["Ba", "4i", 0.0765, 0, 0.3445], ["Sr", "2d", 0, 0.5, 0.5], ["Sr", "4i", 0.4085, 0, 0.1392], ["Ca", "4i", 0.1498, 0, 0.697], ["Ca", "4i", 0.2284, 0, 0.0842], ["Ca", "4i", 0.2814, 0, 0.43], ["Ca", "4i", 0.3388, 0, 0.7879]], "relaxed_in": "r²SCAN", "starting_structure": "a calculated one from the Alexandria database"}, "values": {"log_moment_slope_with_log_volume": null, "hydrostatic_bulk_modulus_GPa": null}, "ground_state": {"method": "r²SCAN", "program": "dft", "energy_above_hull_meV_per_atom": 20, "magnetic_order": "ferromagnetic", "kind_of_order_is_decided_in_this_method": false}, "notes_on_the_results": {"notes": ["The moments end in another state, even with no strain, so the numbers that follow may be far off, and don't count as results. With 2% less and more volume (steps of 0.02 in ln V), and the shape and atoms relaxed, in the same magnetic order, the pressure changes by +0.27 and −0.25 GPa, which is a bulk modulus of 13.1 GPa. Each 1% of volume changes a by 0.48%, b by 0.21% and c by 0.34%, and the angles too. The integral of the spin density's size, which is 0.52 μB per atom, changes by −0.23% when squeezed and by +0.41% when stretched, so d ln m/d ln V is 0.16. The net moment changes by −0.031 and +0.045 μB per formula unit.", "The remaining notes are on the crystal's structure and ground state.", "The crystal's relaxation moved far from the starting structure.", "The magnetic order is undecided, since no order with opposed spins was tried. DFT often gives a metal weak moments that the real one lacks, so this one's may not be real."]}, "run_times": {"this_property": ["r²SCAN relaxation in a fixed cell, 7 runs (14 atoms, 144 k-points, spin-polarised): from 79 s (1 step) to 8.8 min (3 steps) on 16 vCPUs, summing to 24 min."]}}